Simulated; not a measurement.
{"formula": "AgAlSe2", "space_group": "I-42d", "property": "point defect", "of": {"defect": "Mg on Al's site"}, "method": {"name": "r²SCAN supercell at one k-point, searched from several starting structures in PBEsol, corrected for its size, and set against HSE06's band edges", "program": "VASP 6.6.1, with our DFT code for the band edges and the permittivity, and pydefect 0.10.1 for the correction", "known_error": "Twenty-four acceptors' levels were 0.26 eV from measured ones on average, and mostly too deep; formation energies were 0.5 eV off for Schottky and Frenkel pairs, nearly all in halides, and a like calculation of neutral oxygen vacancies was 0.8 eV off."}, "notes": ["Charges from +3 to −1 were calculated, in a supercell of 48 atoms whose images lie 11.0 Å apart. There, at one k-point, VASP relaxed twelve defect structures with PBEsol, and then, with r²SCAN, the best at each charge that the defect held. A relaxation stops, often at its first step in the second functional, once it is predicted to gain under 4 meV more in the first or 8 meV in the second, and that gain is counted. One that runs out of steps may have up to 50 meV left. The size correction (after Kumagai and Oba) uses a static permittivity of 8.2 to 8.6 by axis.", "The remaining notes are on the crystal's structure and ground state.", "r²SCAN puts Cu's and Ag's filled d levels too high, so such a compound's gap is typically 0.6 to 1.1 eV too narrow, and can close."], "caution": "Some of these results are doubtful; see the notes after them.", "structure": {"cell": {"a": 6.001, "c": 10.935}, "sites": [["Ag", "4a", 0, 0, 0], ["Al", "4b", 0, 0, 0.5], ["Se", "8d", 0.2875, 0.25, 0.125]], "relaxed_in": "r²SCAN", "starting_structure": "a measured one from the Crystallography Open Database"}, "values": {"host_band_gap_eV": 2.31, "stable_charges": [0, -1], "transition_levels": [{"charges": "0/-1", "above_valence_band_eV": 0.18, "below_conduction_band_eV": 2.13, "kind": "probably a shallow acceptor"}], "formation_energy_with_fermi_level_at_valence_band_top_eV": {"0": 1.12, "-1": 1.3}, "formation_energy_with_fermi_level_in_mid_gap_eV": 0.15, "growth_for_these_energies": {"favours_the_defect": "most", "chemical_potentials_from_elements_at_0_K_eV": {"Mg": -2.91, "Al": -2.7}, "in_equilibrium_with": ["solid Ag₉AlSe₆ from the Materials Project", "solid AgSe₂ (structure by analogy)", "solid MgSe from the Materials Project"]}, "unpaired_electrons": {"0": 1, "-1": 0}}, "ground_state": {"method": "r²SCAN", "program": "our DFT code", "energy_above_hull_meV_per_atom": 0, "magnetic_order": "none"}, "notes_on_the_results": {"notes": ["Aligned by the mean electrostatic potential, HSE06's valence-band top lies 0.42 eV below r²SCAN's, and its conduction-band bottom 0.12 eV above r²SCAN's, whose gap is 1.76 eV with the supercell's settings. Unless it is said below, a deep level stays put while those edges move, so its depth changes by that edge's shift.", "At a charge of 0 the hole has a wide orbital made of the band's own states, so that hole's energy is counted from the valence-band top, and moves with it from r²SCAN to HSE06.", "At a charge of −1, it has 4 Se at 2.52 Å, where Al had 4 Se at 2.40 Å. At a charge of 0, with one unpaired electron, it has 4 Se at 2.53 Å, where Al had 4 Se at 2.40 Å.", "The following capture's numbers are only for information, and aren't settled, since a carrier has a wide orbital, which so small a cell confines. At a charge of 0 the defect can capture an electron from the conduction-band bottom, which frees 2.13 eV. The atoms then move, by 0.8 amu^½ Å in mass-weighted distance, and give 0.09 eV to phonons, so the emission peaks at 2.04 eV. Of that relaxation, 0.07 eV is the correction for the cell's size, mostly for the ions' polarisation beyond it. The motion and its forces are only those within the cell. They relax too little within the cell for the phonons' energy to be told from noise, but by a classical estimate the band is 0.16 eV wide at half its height at 300 K. As it came, that energy is 32 meV, for a Huang–Rhys factor of 2.7, which is only for information. The two states' parabolas cross 12.2 eV up, which is the classical barrier to capture without light. Any error in HSE06's gap passes into these energies.", "These further numbers aren't settled. At a charge of 0 the search for a trapped hole found one that is bound by 0.54 eV, but only 13% of it lies on its leading atom. The distortion that traps the hole costs 0.15 eV, so that its light would peak at 1.62 eV.", "With the Fermi level at the valence-band top, the formation energy is 1.28 eV at a charge of +1. By these runs that charge is never stable, and in a larger cell the defect may not keep it.", "With the Fermi level less than 1.01 eV below the conduction-band bottom its energy is below zero, so it would form until it had pushed the Fermi level back.", "The level (0/−1) is probably shallow, since nearly all of its depth is the correction for the cell's size. Only the nearest neighbours are listed, so longer bonds may be left out."]}, "run_times": {"this_property": ["Our DFT code, r²SCAN single point (8 atoms, 75 k-points): 19 s on 4 vCPUs (Intel Xeon).", "Our DFT code, HSE06 single point with band energies (8 atoms, 75 k-points, bands at 2 k-points): 33 s on 16 vCPUs (Intel Xeon).", "Our DFT code, r²SCAN single point with band energies (8 atoms, 5×5×5 k-mesh, bands at 4 k-points): 10 s on 4 vCPUs (Intel Xeon).", "Our DFT code, r²SCAN DFPT Γ-point phonons, permittivity and Born charges with their ground state (8 atoms, 75 k-points, 672-point k-mesh for the field's response in a reduced basis): 12 min on 16 vCPUs (Intel Xeon).", "pydefect, finite-size charge corrections, 20 runs: 2 to 3 s each on 4 vCPUs (AMD EPYC), summing to 44 s.", "Its runs, timed or not, include those on the perfect crystal, and any on an element, but not those behind its hull of competing phases."]}}